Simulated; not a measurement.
{"formula": "Ba6Ca7", "space_group": "R-3m", "property": "electron–phonon coupling and superconductivity", "method": {"name": "An attempt at harmonic phonons and their coupling to the electrons by linear response in r²SCAN, without spin–orbit coupling, and then at the isotropic Eliashberg equations, with an assumed μ* of 0.13, the conventional value (arXiv:cond-mat/9604124), which we take at the phonons' root mean square energy", "program": "dft", "known_error": "In our tests on 39 superconductors it gave 0.3 to 5.5 times the measured transition temperature, and typically 1.3 times, on 20 its λ was typically 1.5 times the value inferred from experiment, and a few metals that hardly superconduct, or don't, got transitions of up to 12 K."}, "caution": "Some of these results are doubtful; see the notes after them.", "structure": {"cell": {"a": 7.739, "c": 41.952}, "sites": [["Ba", "6c", 0, 0, 0.1678], ["Ba", "6c", 0, 0, 0.3495], ["Ba", "6c", 0, 0, 0.452], ["Ca", "3a", 0, 0, 0], ["Ca", "18h", 0.1668, 0.8332, 0.7417]], "relaxed_in": "r²SCAN", "starting_structure": "a calculated one from the Alexandria database"}, "values": {"electron_phonon_coupling_lambda": null, "superconducting_temperature_K": null}, "ground_state": {"method": "r²SCAN", "program": "dft", "energy_above_hull_meV_per_atom": 0, "magnetic_order": "ferromagnetic", "kind_of_order_is_decided_in_this_method": false}, "notes_on_the_results": {"notes": ["No value is given. The ground state has moments, which a run in PBEsol didn't keep, and this calculation is of the crystal without them.", "It is a semimetal or a poor metal, with a plasma energy of 1.4 eV in r²SCAN, whose few carriers depend too much on the functional and the mesh. The run's numbers follow all the same. They may be far off.", "The DFT code relaxed the crystal again in r²SCAN, where its volume is 0.4% smaller. Linear response gave its harmonic phonons and their coupling to the electrons, on a mesh that stands for a supercell 15 Å wide. The electrons' smearing of 0.4 eV, with which the phonons were calculated, can hide a weak charge-density wave. For the sums over the Fermi surface, the phonons and their coupling were interpolated onto a much denser mesh.", "Coupling: λ = 0.26, with 1.15 states per eV per atom at r²SCAN's Fermi level. The phonons that couple have a logarithmic mean of 4.6 meV and a root mean square of 6.9 meV, so λ⟨ω²⟩ = 13 meV². That product goes inversely as the mass of the atoms that move, so it weighs light atoms most, and compares the strength of scattering only between crystals of like masses. The highest phonon is 21.5 meV.", "Phonons under 4.6 meV give half of λ. By wavevector, the 43% of the zone that couples most strongly gives half. The three lowest of the 39 branches give 39%. By the atoms that move, Ba gives 0.20 and Ca gives 0.06.", "Transition: the isotropic Eliashberg equations give none down to 0.1 K with an assumed repulsion of μ* = 0.13, or even 0.10.", "The coupling makes the electrons 1 + λ = 1.26 times as heavy, and with that their heat capacity over the temperature is γ = 44.41 mJ/(mol K²) per formula unit. The bands alone give a plasma energy of E = 1.4 eV and a Fermi speed of v = 0.19 × 10⁶ m/s, in the mean over directions. With no isotropic transition, no gap, penetration depth or coherence length is given.", "With an eighth of the points on the mesh for the Fermi surface, λ comes out 2% lower. The full mesh's density of states is within 3% of the converged one. The phonons' own mesh wasn't refined. At q = (0, 0, 1.5) and q = (0.5, 0, 0.5) in the reciprocal axes of the cell that is given, where a distortion would double the primitive cell, the phonons are merely interpolated, so an instability there could be missed.", "The remaining notes are on the crystal's structure and ground state.", "The magnetic order is undecided, since no other order was obtained on this structure. DFT often gives a metal weak moments that the real one lacks, so this one's may not be real.", "A distortion to a lower symmetry shifts atoms by up to 0.09 Å, which is averaged out in the structure that is given."]}, "run_times": {"this_property": ["r²SCAN single point (13 atoms, 16 k-points): 10 s on 4 vCPUs (Intel Xeon).", "r²SCAN relaxation, 2 runs (13 atoms): 7 s (64 k-points, 4 steps) and 10 s (196 k-points, 2 steps) on 16 vCPUs (AMD EPYC).", "r²SCAN DFPT electron–phonon coupling with its ground state, Boltzmann resistivity and Eliashberg equations (13 atoms, 32 k-points, 4-point q-mesh, 864-point fine k- and q-mesh): 2.1 h on 60 vCPUs (Intel Xeon).", "Together these used 126 vCPU-hours."]}}